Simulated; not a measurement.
{"formula": "CaLa2Mg3", "space_group": "P4/mmm", "property": "dilute substitutional solute", "of": {"solute": "Mn"}, "method": {"name": "r²SCAN supercell, relaxed in a fixed cell and corrected for its strain", "program": "dft", "known_error": "In pure non-magnetic metals, plain r²SCAN missed 22 measured heats of solution by 0.13 eV on average and up to 0.5, 32 changes of volume by 0.6 Å³ and up to 3.8, with transition metals' the worst, and 18 bindings with a vacancy by 0.07 eV and up to 0.2, and all three heats at saturation were 0.3 to 0.7 eV too high; no compound was checked."}, "notes": ["One atom of Mn took the place of one of Mg or Ca or La in a supercell of 48 atoms that repeats every 11.3 Å, and the atoms were relaxed in the fixed cell. Each of four unlike sites was calculated.", "An element's sites are numbered in the order in which the structure lists them."], "structure": {"cell": {"a": 3.988, "c": 11.915}, "sites": [["Ca", "1a", 0, 0, 0], ["La", "2g", 0, 0, 0.3376], ["Mg", "1d", 0.5, 0.5, 0.5], ["Mg", "2h", 0.5, 0.5, 0.1674]], "relaxed_in": "r²SCAN", "starting_structure": "a calculated one from the Alexandria database"}, "values": {"replaces": "Mg", "site": ["Mg", "2h", 0.5, 0.5, 0.1674], "heat_of_solution_from_its_element_eV": 0.29, "chemical_potential_of_the_replaced_atom_for_that_heat_from_its_element_eV": -0.23, "heat_of_solution_at_saturation_eV": 0.31, "change_of_volume_Å3_per_solute_atom": -8.5, "solute_moment_μB": 4.5}, "ground_state": {"method": "r²SCAN", "program": "dft", "energy_above_hull_meV_per_atom": 14, "magnetic_order": "none"}, "notes_on_the_results": {"notes": ["Its heat of solution on Mg2 is 0.29 eV, counted from antiferromagnetic δ-Mn (space group Im-3m, lower in r²SCAN than its usual form). That is for the growth of the host that favours the solute most, with a chemical potential, counted from the element at 0 K, of −0.23 eV for Mg, in equilibrium with elemental Ca, solid LaMg from the Materials Project and solid CaLaMg₂ from the Materials Project. The heat would be 0.29 eV on Mg1, 1.06 eV on Ca and 1.12 eV on La, in the growth that favours each. At saturation the heat on Mg2 is 0.31 eV, with chemical potentials, counted from the elements at 0 K, of −0.02 eV for Mn and −0.23 eV for Mg, in equilibrium with elemental Ca, solid LaMg from the Materials Project, solid CaLaMg₂ from the Materials Project and solid LaMn₅ (structure by analogy). That heat depends on how stable solid LaMn₅ really is, for which only a predicted structure was used. The higher the heat at saturation, the less dissolves.", "With the Mn on Mg2, relaxing moves the nearest atoms: 4 Ca by 0.08 Å inwards; 4 La by 0.10 Å inwards; 6 Mg by 0.03 Å outwards on average. The Mn ends 0.09 Å off the site, and as nearest neighbours has 4 La at 3.32 Å, 4 Ca at 3.42 Å and 6 Mg at 3.92 to 4.12 Å. By the cell's stress and the host's bulk modulus, each atom of Mn would shrink the crystal by 8.5 Å³, or 27% of a mean atom's volume. The Mn has a moment of 4.55 μB. A real solute's may fluctuate or be screened, which this calculation can't show, and its size and heat depend on it. The cell has a net moment of 4.43 μB, along the solute's. The host's largest moments, up to 0.15 μB, are on 4 La at 3.5 Å, 4 La at 6.5 Å, 4 La at 6.6 Å and 4 La at 8.6 Å from the solute's site.", "On Mg1 the Mn would change the volume by −7.3 Å³, has a moment of 4.51 μB, and has 8 La at 3.35 to 3.40 Å and 6 Mg at 4.00 to 4.08 Å. On Ca it would change the volume by −26.4 Å³, has a moment of 4.55 μB, and has 8 Mg at 3.16 Å, 2 La at 3.99 to 4.12 Å and 4 Ca at 4.00 Å. On La it would change the volume by −24.4 Å³, has a moment of 4.52 μB, and has 8 Mg at 3.14 Å, 5 La at 3.91 to 3.99 Å and 1 Ca at 4.14 Å.", "No site between the atoms was calculated. Each cell was relaxed again after the Mn had been pushed 0.3 Å off its place, so that no symmetry could hold it. That lowered the cell's energy by 0.05 eV for the lone Mn on Mg1 and 0.07 eV for the lone Mn on Ca, and the results above are for those forms. A lower form may still have been missed. Zero-point motion and the entropy of vibrations are left out."]}, "run_times": {"this_property": ["Choice of a supercell: 2 s on 16 vCPUs (Intel Xeon).", "r²SCAN single point, 3 runs (6 atoms, 1,000 k-points): 19 to 25 s each on 4 vCPUs (Intel Xeon), summing to 69 s.", "r²SCAN single point, 12 runs (48 atoms, spin-polarised): from 49 s (3×3×3 k-mesh) to 32 min (5×5×5 k-mesh) on 16 vCPUs (Intel Xeon), summing to 1.9 h.", "r²SCAN relaxation in a fixed cell, 18 runs (48 atoms, 3×3×3 k-mesh): from 29 s (3 steps) to 28 min (spin-polarised, 5 steps) on 16 vCPUs, summing to 79 min.", "Together these used 52 vCPU-hours.", "Its runs, timed or not, include those on the perfect crystal, but not any shared ones behind its elements' energies and its competing phases."]}}